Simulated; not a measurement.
{"material": "amorphous SiO₂/largely crystalline HfO₂ with an oxide layer of Gd, at 3.6×10¹⁴ cations/cm²", "family": "thinner and thicker dipole layers between amorphous silica and largely crystalline hafnia", "design": {"dopant": "Gd", "codopant": null, "share": 50, "cations": 4}, "added_cations_1e14_per_cm2": {"Gd": 3.63}, "method": "Learned potentials made this structure. NEP89 quenched the two films, and PET-MAD relaxed them, and then, with every mass set to 25 u, melted the middle of the stack at 5000 K, held it at 3200 K for 4.5 ps, cooled it to 1400 K in 9 ps and then to 100 K, and relaxed it. r²SCAN in VASP at 420 eV (PAW, Γ point, dipole correction) then relaxed it for up to 12 steps, towards 0.12 eV/Å. Atoms tagged 0 stayed where the potentials put them, and those tagged 2 moved as one body. A threshold shift is the vacuum step of a blank, which is the same stack with a layer of HfO₂, less this stack's. The learned potential is poor for open 4f shells, so it melted Y in place of Gd, and only the DFT relaxation tells the two apart. There Gd is trivalent, with its 4f electrons held in the core, so their levels are left out of the gap. Our DFT code has no PAW file of Eu, Gd or Yb with 4f in the core, so VASP calculated these cells. The undoped ones are our DFT code's. The blank's layer has as many cations as this one. What HSE06 adds to the blank is taken from a blank with eight. No cell was tested for whether bonds still join the silica to the hafnia.", "check_against_measurements": "At this dose the method failed its check. With La, Al and Y, mean shifts from the blank were 0.165 V off, where predicting no shift gives 0.166, though the three came out in the measured order. From the stack with no layer, which wasn't the check's zero, they were 0.05 V off. The measured values were interpolated or scaled from other doses, and the other elements and quantities are unchecked at this one. Measured with Gd alone, in other stacks: about −0.35 V from a cap of unknown dose, though +0.11 V without the gate's silicon overlayer (Caraveo-Frescas et al., Applied Physics Letters, 2012).", "limits": "There is no silicon channel, gate metal or fixed charge, and the layer was put at the interface by hand. The potentials have no explicit long-range electrostatics. PET-MAD's energies favour large dipoles more than r²SCAN's do, so it probably exaggerates differences between layers. The slab's free faces can set its gap. The melt's height is fixed by an assumed volume for each oxide, which the added thickness mostly repeats.", "note": "This is one small glass. Its step scatters from glass to glass by 0.6 to 1.2 V, depending on the layer, so only the mean of many is a prediction. A state's shares are of its weight inside VASP's PAW spheres, and another division would give other shares.", "zero_of_the_shifts": "The blank only adds HfO₂ to HfO₂, which should shift nothing, yet its vacuum step lies 0.21 ± 0.05 V from that of the stack with no layer, for an unknown cause. So the zero of these shifts is unsure by about that much, and those from the blank were mostly more negative than the measured ones.", "threshold_shift_of_all_cells_V": {"mean": -0.266, "standard_error": 0.08, "cells": 127, "mean_from_the_stack_with_no_layer": -0.051}, "left_out_of_the_mean_because": "the gap was under 0.2 eV", "r2SCAN": {"vacuum_step_hafnia_less_silica_eV": -0.586, "slab_gap_eV": -0.008, "highest_filled_state_shares": {"O": 0.55, "Si": 0.45, "Hf": 0.01, "Gd": 0.0}, "lowest_empty_state_shares": {"O": 0.9, "Si": 0.04, "Hf": 0.06, "Gd": 0.0}, "threshold_shift_V": -0.861, "largest_force_left_eV_per_angstrom": 0.882, "dopants": {"Gd": {"effective_coordination_number": 5.26, "oxygen_bond_angstrom": 2.293, "share_of_its_oxygens_on_Si": 0.39, "share_of_its_oxygens_on_Hf": 0.72}}, "Si_O_Si_bridges": 40, "oxygens_on_one_Si": 14, "O_O_bonds": 0}, "structure_from_the_learned_potentials": {"cell_angstrom": [10.5, 10.5, 28.0], "elements": "O Si O O O O Si O O O Si O O Si O O Si Si Si O O Si O O O Si Si O Si O O O Si O O Si Si O O Si O Si O Si O O O O Si Si O O Si O O Si O O Si O O O O O O O Si O O O Si O O O Hf O O O O O Hf O O Hf O O Hf O O O Hf O O O Hf O O O Hf O Hf O O O O O O O O O O O Hf O O Hf Hf Hf O O Hf O O Hf Hf Hf Hf Hf Hf Hf O O O Hf Hf Hf O O O O O O Hf O O O Gd O O O O Gd Gd Gd", "tags": "0100100010110011011101001011001101001001100010000001001000010111011011111122122211121122122121122121112221121222221121222221212221111111211112121111111111", "positions_angstrom": [[7.891, 5.193, 6.392], [9.267, 1.919, 10.636], [6.822, 0.282, 8.122], [1.609, 0.13, 8.073], [2.044, 1.476, 10.25], [0.536, 1.276, 5.951], [8.693, 3.921, 7.057], [8.406, 7.182, 8.094], [3.331, 9.405, 12.398], [0.491, 7.145, 7.986], [8.834, 4.697, 10.157], [7.826, 1.861, 9.903], [2.058, 3.404, 5.443], [9.74, 7.282, 9.032], [9.75, 6.026, 10.1], [7.23, 9.325, 9.987], [4.563, 2.6, 8.331], [2.83, 9.05, 13.936], [4.918, 2.551, 15.369], [7.277, 4.733, 10.586], [5.439, 8.671, 7.826], [8.464, 8.283, 14.008], [3.94, 5.146, 5.304], [1.858, 6.798, 5.713], [5.215, 6.211, 9.726], [4.308, 0.776, 6.002], [6.267, 5.954, 10.962], [9.815, 7.494, 14.326], [6.03, 9.64, 8.976], [7.02, 7.79, 5.92], [5.945, 9.974, 12.45], [4.215, 1.267, 11.763], [7.302, 1.797, 8.388], [9.58, 8.497, 10.073], [4.41, 7.724, 5.558], [0.564, 7.515, 6.39], [8.174, 8.488, 10.954], [9.622, 7.086, 5.762], [4.414, 2.258, 5.254], [3.243, 2.274, 10.992], [9.188, 1.11, 11.97], [1.221, 1.483, 8.875], [6.127, 2.892, 8.429], [3.434, 6.524, 6.04], [2.265, 7.543, 13.904], [3.928, 3.719, 7.377], [5.436, 10.142, 5.645], [4.317, 1.161, 7.594], [8.194, 6.815, 6.513], [3.628, 3.622, 5.788], [8.135, 2.38, 7.104], [7.368, 7.119, 11.116], [0.884, 2.815, 6.372], [3.536, 6.479, 7.65], [10.196, 1.487, 9.37], [1.424, 10.497, 6.451], [8.848, 4.271, 8.617], [2.868, 0.084, 5.714], [5.616, 8.594, 6.209], [9.534, 3.52, 11.068], [0.703, 9.109, 6.132], [8.51, 8.925, 12.459], [2.773, 3.433, 11.946], [4.78, 9.899, 10.024], [10.112, 3.799, 6.283], [4.032, 2.946, 9.771], [3.619, 6.43, 9.31], [1.507, 2.741, 7.888], [5.509, 5.778, 12.363], [10.107, 4.673, 15.44], [4.581, 10.178, 11.679], [4.017, 9.3, 15.046], [7.113, 7.492, 14.419], [6.601, 0.593, 19.153], [10.116, 0.66, 21.217], [8.368, 10.044, 20.93], [8.691, 2.105, 14.489], [6.616, 9.722, 22.742], [8.367, 7.32, 20.738], [8.364, 2.071, 20.73], [10.214, 4.907, 17.424], [8.355, 9.761, 14.747], [5.325, 4.014, 14.773], [4.865, 8.575, 22.319], [6.036, 1.413, 15.053], [3.48, 2.074, 14.751], [1.364, 8.576, 22.322], [1.364, 4.798, 20.932], [3.189, 6.324, 18.992], [4.865, 10.045, 20.927], [8.365, 3.322, 22.316], [6.674, 2.985, 18.365], [8.366, 4.796, 20.93], [10.044, 8.476, 18.288], [5.126, 7.267, 18.467], [3.116, 2.029, 22.686], [3.12, 7.281, 22.695], [10.225, 6.05, 19.16], [6.615, 5.909, 21.221], [1.674, 9.983, 14.707], [6.322, 5.626, 14.153], [4.437, 2.952, 16.93], [4.863, 4.797, 20.931], [6.612, 7.281, 22.69], [6.614, 2.03, 22.684], [3.044, 1.237, 19.075], [10.12, 0.885, 19.205], [4.861, 7.322, 20.735], [8.411, 0.679, 16.938], [4.863, 2.071, 20.73], [10.112, 2.028, 22.689], [1.365, 10.046, 20.93], [3.115, 0.66, 21.215], [1.362, 7.324, 20.74], [0.676, 2.332, 14.107], [8.268, 1.812, 18.545], [8.367, 8.574, 22.321], [0.928, 6.283, 14.617], [3.114, 9.722, 22.742], [1.362, 2.073, 20.732], [4.864, 3.322, 22.316], [10.117, 9.721, 22.746], [10.112, 7.279, 22.698], [8.382, 7.364, 18.533], [10.115, 5.912, 21.224], [1.18, 2.05, 18.579], [1.363, 3.324, 22.318], [6.617, 0.659, 21.214], [3.114, 5.912, 21.223], [2.941, 10.32, 16.466], [6.602, 6.187, 19.17], [4.763, 0.319, 17.204], [2.616, 8.859, 17.756], [1.285, 7.576, 18.518], [2.259, 3.41, 13.832], [5.054, 1.822, 18.567], [6.614, 4.47, 22.744], [4.954, 6.374, 16.789], [8.575, 6.046, 17.164], [6.737, 8.456, 17.892], [1.616, 3.901, 17.973], [10.114, 4.469, 22.746], [9.585, 3.721, 13.785], [3.113, 4.47, 22.746], [1.183, 6.417, 16.834], [9.73, 3.097, 18.025], [3.309, 4.972, 17.041], [0.719, 4.889, 13.181], [7.903, 4.781, 13.541], [1.31, 1.028, 16.858], [2.53, 4.948, 15.05], [6.655, 10.07, 16.356], [10.185, 0.707, 15.352], [7.44, 0.761, 13.275]]}, "structure_after_r2SCAN": {"cell_angstrom": [10.5, 10.5, 28.0], "elements": "O Si O O O O Si O O O Si O O Si O O Si Si Si O O Si O O O Si Si O Si O O O Si O O Si Si O O Si O Si O Si O O O O Si Si O O Si O O Si O O Si O O O O O O O Si O O O Si O O O Hf O O O O O Hf O O Hf O O Hf O O O Hf O O O Hf O O O Hf O Hf O O O O O O O O O O O Hf O O Hf Hf Hf O O Hf O O Hf Hf Hf Hf Hf Hf Hf O O O Hf Hf Hf O O O O O O Hf O O O Gd O O O O Gd Gd Gd", "tags": "0100100010110011011101001011001101001001100010000001001000010111011011111122122211121122122121122121112221121222221121222221212221111111211112121111111111", "positions_angstrom": [[7.891, 5.193, 6.392], [9.303, 1.918, 10.589], [6.822, 0.282, 8.122], [1.609, 0.13, 8.073], [2.021, 1.493, 10.266], [0.536, 1.276, 5.951], [8.693, 3.921, 7.057], [8.406, 7.182, 8.094], [3.512, 9.37, 12.462], [0.491, 7.145, 7.986], [8.896, 4.685, 10.147], [7.836, 1.864, 9.909], [2.058, 3.404, 5.443], [9.74, 7.282, 9.032], [9.777, 6.035, 10.101], [7.254, 9.318, 9.949], [4.563, 2.6, 8.331], [3.092, 9.053, 14.021], [5.222, 2.608, 15.483], [7.363, 4.713, 10.673], [5.439, 8.671, 7.826], [8.726, 8.296, 13.992], [3.94, 5.146, 5.304], [1.858, 6.798, 5.713], [5.197, 6.057, 9.801], [4.308, 0.776, 6.002], [6.347, 5.929, 10.989], [10.086, 7.534, 14.341], [6.03, 9.64, 8.976], [7.02, 7.79, 5.92], [6.096, 10.079, 12.355], [4.222, 1.251, 11.7], [7.302, 1.797, 8.388], [9.618, 8.529, 10.029], [4.41, 7.724, 5.558], [0.564, 7.515, 6.39], [8.221, 8.517, 10.917], [9.622, 7.086, 5.762], [4.414, 2.258, 5.254], [3.242, 2.28, 10.974], [9.368, 1.131, 11.952], [1.221, 1.483, 8.875], [6.127, 2.892, 8.429], [3.434, 6.524, 6.04], [2.524, 7.548, 14.032], [3.928, 3.719, 7.377], [5.436, 10.142, 5.645], [4.317, 1.161, 7.594], [8.194, 6.815, 6.513], [3.628, 3.622, 5.788], [8.135, 2.38, 7.104], [7.401, 7.145, 11.012], [0.884, 2.815, 6.372], [3.536, 6.479, 7.65], [10.177, 1.458, 9.296], [1.424, 10.497, 6.451], [8.848, 4.271, 8.617], [2.868, 0.084, 5.714], [5.616, 8.594, 6.209], [9.643, 3.503, 11.006], [0.703, 9.109, 6.132], [8.639, 8.888, 12.432], [2.811, 3.432, 11.961], [4.775, 9.838, 10.021], [10.112, 3.799, 6.283], [3.995, 2.979, 9.752], [3.709, 6.38, 9.244], [1.507, 2.741, 7.888], [5.691, 5.84, 12.457], [10.363, 4.717, 15.6], [4.679, 10.191, 11.656], [4.299, 9.3, 15.118], [7.339, 7.558, 14.41], [6.982, 0.603, 19.3], [10.508, 0.681, 21.399], [8.761, 10.065, 21.112], [8.999, 2.089, 14.527], [7.009, 9.743, 22.924], [8.759, 7.341, 20.92], [8.756, 2.092, 20.912], [10.593, 4.919, 17.6], [8.641, 9.776, 14.749], [5.644, 4.091, 14.939], [5.258, 8.596, 22.501], [6.316, 1.43, 15.19], [3.779, 2.188, 14.832], [1.757, 8.597, 22.504], [1.757, 4.819, 21.114], [3.558, 6.378, 19.152], [5.257, 10.066, 21.109], [8.757, 3.342, 22.498], [7.048, 2.906, 18.534], [8.758, 4.816, 21.112], [10.435, 8.496, 18.524], [5.501, 7.278, 18.696], [3.509, 2.05, 22.868], [3.512, 7.301, 22.877], [10.621, 6.048, 19.323], [7.008, 5.93, 21.403], [1.974, 10.006, 14.806], [6.568, 5.704, 14.208], [4.802, 2.908, 17.089], [5.256, 4.818, 21.113], [7.004, 7.302, 22.872], [7.007, 2.05, 22.866], [3.413, 1.278, 19.255], [10.513, 0.89, 19.368], [5.254, 7.343, 20.917], [8.796, 0.662, 17.088], [5.256, 2.092, 20.912], [10.504, 2.049, 22.871], [1.757, 10.067, 21.112], [3.507, 0.681, 21.397], [1.754, 7.345, 20.922], [0.933, 2.408, 14.279], [8.699, 1.762, 18.733], [8.759, 8.595, 22.503], [1.188, 6.312, 14.751], [3.506, 9.743, 22.924], [1.754, 2.094, 20.914], [5.256, 3.342, 22.498], [10.509, 9.742, 22.928], [10.505, 7.3, 22.88], [8.769, 7.43, 18.778], [10.507, 5.932, 21.406], [1.556, 2.058, 18.738], [1.756, 3.345, 22.5], [7.01, 0.679, 21.396], [3.506, 5.933, 21.405], [3.271, 10.297, 16.587], [7.0, 6.215, 19.356], [5.086, 0.242, 17.384], [2.937, 8.892, 17.915], [1.678, 7.571, 18.714], [2.502, 3.462, 13.894], [5.38, 1.746, 18.731], [7.007, 4.491, 22.926], [5.327, 6.491, 16.967], [8.963, 6.133, 17.36], [7.114, 8.514, 18.174], [1.962, 3.909, 18.088], [10.507, 4.49, 22.928], [9.826, 3.801, 13.927], [3.506, 4.491, 22.928], [1.504, 6.453, 16.975], [10.075, 3.08, 18.118], [3.678, 5.03, 17.143], [0.929, 4.942, 13.3], [8.158, 4.856, 13.645], [1.697, 1.045, 17.007], [2.781, 4.971, 15.142], [7.026, 10.022, 16.518], [10.529, 0.664, 15.462], [7.658, 0.736, 13.285]]}, "run_times": ["melt and quench of 2 cells with the learned potential PET-MAD, 64 runs (154 atoms): 1,945 to 4,539 s each on 4 vCPUs (AMD EPYC, Intel Xeon).", "r²SCAN relaxation in VASP, 128 runs (154 atoms): 628 to 22,147 s each on 16 vCPUs (AMD EPYC, Intel Xeon).", "HSE06 single point in VASP, 4 runs (154 atoms): 990 to 1,889 s each on 16 vCPUs (AMD EPYC)."]}